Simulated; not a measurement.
{"formula": "PtAg6Au12", "space_group": "R-3", "property": "Mössbauer parameters", "of": {"nucleus": "197Au"}, "method": {"name": "r²SCAN", "program": "dft", "known_error": "Those of linear gold(I) were 11 to 38% too small, and those of square-planar gold(III) up to 1.9 mm/s off, most of all where the measured one is near zero."}, "notes": ["Spin–orbit coupling is left out, which can move the gradients at and beside Pt and Au. In our tests it moved some heavy elements' by next to nothing, and Bi's in Bi₂Se₃ by over half."], "caution": "Some of these results are doubtful; see the notes after them.", "values": {"sites": {"Au1": {"isomer_shift_mm_per_s": null, "quadrupole_splitting_mm_per_s": 0.47, "Vzz_1e21_V_per_m2": 4.41, "asymmetry": 0.29, "Vzz_axis": "at right angles to c"}, "Au2": {"isomer_shift_mm_per_s": null, "quadrupole_splitting_mm_per_s": 0.45, "Vzz_1e21_V_per_m2": 4.15, "asymmetry": 0.43, "Vzz_axis": "at 69° to its shortest bond (to Au)"}}}, "structure": {"cell": {"a": 12.622, "c": 7.146}, "sites": [["Pt", "3a", 0, 0, 0], ["Ag", "18f", 0.0181, 0.1397, 0.6663], ["Au", "18f", 0.0347, 0.2808, 0.3334], ["Au", "18f", 0.073, 0.5606, 0.6686]], "relaxed_in": "r²SCAN", "starting_structure": "a calculated one from the Alexandria database"}, "ground_state": {"method": "r²SCAN", "program": "dft", "energy_above_hull_meV_per_atom": 22, "magnetic_order": "none"}, "notes_on_the_results": {"notes": ["The parameters are for atoms at rest. Velocities are for the γ ray of 77.3 keV. The splitting has the sign of eQVzz, for the ground level's tabulated quadrupole moment Q of +547 mb (Stone, IAEA, INDC(NDS)-0833, 2021). A site's number counts its element's sites in the structure's order.", "At Au1 the isomer shift comes out as −0.17 mm/s.", "At Au1, a coarser mesh of k-points changes the quadrupole splitting by 0.03 mm/s.", "At Au2 the isomer shift comes out as −0.28 mm/s.", "At Au2, a coarser mesh of k-points changes the quadrupole splitting by 0.04 mm/s.", "By Löwdin's projections in the DFT code, Au1's d orbitals hold 9.79 electrons, and dxy + dx²−y² − (dxz + dyz)/2 − dz² is −0.01, with z along the axis of Vzz; Au2's d orbitals hold 9.78 electrons, and dxy + dx²−y² − (dxz + dyz)/2 − dz² is −0.01, with z along the axis of Vzz. These counts move charge from anions to cations, so they compare only between sites with like neighbours, and to about 0.03 electron. A positive imbalance makes Vzz more positive, but uneven p orbitals, which aren't counted, often outweigh it.", "The isomer shift is against a source in Pt, from the density at the nucleus by a straight line that is fitted to the measured shifts of 12 sites. It misses those by nearly a fifth of their range, so the shift isn't given as a value."]}, "run_times": {"this_property": ["r²SCAN single point with electric field gradients (19 atoms, 640 k-points): 36 s on 16 vCPUs (Intel Xeon).", "r²SCAN single point with electric field gradients on a coarser k-mesh as a check (19 atoms, 7×7×7 k-mesh): 2.2 min on 4 vCPUs (Intel Xeon).", "r²SCAN single point (19 atoms, 256 k-points): 44 s on 16 vCPUs (Intel Xeon).", "Together these used 30 vCPU-minutes."]}}